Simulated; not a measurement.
{"formula": "TlGa3I4", "space_group": "Cmmm", "property": "spin–orbit splittings at the band edges", "method": {"name": "r²SCAN with spin–orbit coupling", "program": "dft", "known_error": "In our tests on 11 semiconductors with no atom heavier than tellurium, r²SCAN's split-off energies were typically 5% under the measured ones (in Carrier and Wei, arXiv:cond-mat/0403409), while its gaps are usually too narrow, and its spin splittings have had only one test against measurement (Sakano et al., arXiv:1205.3005)."}, "notes": ["The bands, and so the gap, were made self-consistent with spin–orbit coupling, with no atom moved.", "The crystal has an inversion, which with time reversal keeps every level twofold, so no band's spins are split.", "Coordinates of k are in the reciprocal axes of the conventional cell.", "The remaining notes are on the crystal's structure and ground state.", "Without spin–orbit coupling, the gap in r²SCAN+rVV10 of a halide of Tl or Pb is typically about 10% too narrow.", "With spin–orbit coupling a gap in r²SCAN+rVV10 is usually too narrow, so it needn't be nearer the real one than the gap without."], "values": {"r²SCAN_gap_without_the_coupling_eV": 1.59, "r²SCAN_gap_with_the_coupling_eV": 1.44, "valence_top_at": "zone-boundary point k = (0, 1, 0.5)", "conduction_bottom_at": "zone-boundary point k = (0, 1, 0.5)", "valence_spin_splitting_meV": 0, "valence_spin_splitting_coefficient_α_eV_Å": 0, "conduction_spin_splitting_meV": 0, "conduction_spin_splitting_coefficient_α_eV_Å": 0}, "structure": {"cell": {"a": 9.4, "b": 13.246, "c": 4.665}, "sites": [["Tl", "2a", 0, 0, 0], ["Ga", "2b", 0.5, 0, 0], ["Ga", "4f", 0.25, 0.25, 0.5], ["I", "4h", 0.264, 0, 0.5], ["I", "4i", 0, 0.2568, 0]], "relaxed_in": "r²SCAN+rVV10", "starting_structure": "a calculated one from the Alexandria database"}, "ground_state": {"method": "r²SCAN+rVV10", "program": "dft", "energy_above_hull_meV_per_atom": 126, "magnetic_order": "none"}, "notes_on_the_results": {"notes": ["Without the coupling, neither edge is a threefold level that lies clear of the other bands, so no split-off energy is given."]}, "run_times": {"this_property": ["r²SCAN single point, 2 runs (8 atoms): 4 s (32 k-points) and 24 s (128 k-points) on 4 vCPUs.", "r²SCAN single point with band energies, 2 runs (8 atoms, 32 k-points): 7 s (bands at 27 k-points) and 10 s (bands at 79 k-points) on 4 vCPUs (AMD EPYC).", "r²SCAN+SOC single point with band energies (8 atoms, 32 k-points, with a search for the band edges over many further k-points): 15 s on 16 vCPUs (Intel Xeon).", "Together these used 7.0 vCPU-minutes."]}}